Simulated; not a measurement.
{"material": "amorphous Y₀.₇Mg₀.₃O₁.₃₅ on GaN", "family": "amorphous insulators on GaN and silicon carbide", "design": {"channel": "GaN", "host": "Y", "guest": "Mg", "share": 0.3, "nitrogen": 0}, "what": "one periodic stack of amorphous Y₀.₇Mg₀.₃O₁.₃₅ and GaN(0001), with two interfaces", "formula": "Ga120Mg14Y32H18N120O71", "method": "Quenched from the melt with the learned potential PET-MAD, and partly relaxed in r²SCAN with the channel's inner planes held. The barriers use this stack's line-up, HSE06 edges for the channel, and dielectric-dependent PBE0 edges for the vibrating glass. The channel is two mirrored halves, whose backs are capped with hydrogen and face each other across a gap.", "check_against_measurements": {"summary": "Barriers for holes were compared with 18 photoemission values from three groups, mostly of simple oxides on GaN. A change of insulator within one group's values was 0.63 eV off, against 1.03 eV for predicting no change, but among the metal oxides alone it was hardly better than predicting no change. Barriers for electrons failed the same check (1.6 eV off, no better than no change), and oxynitrides, the interface's own dipole and the other properties are unchecked.", "properties": {"barrier for holes": {"bar": "missed, with an error in a change of 0.63 eV, where 0.5 was allowed and predicting no change gives 1.03", "least_change_taken_as_resolved": "0.65 eV"}}, "failed": {"barrier for electrons": "an error in a change of 1.63 eV, against a bar of 0.50 and 1.60 for predicting no change"}}, "known_limit": "Against 12 measured cases on GaN and SiC, ten of this method's conduction edges were within about 0.8 eV, as often high as low. MgO's was about 3 eV too low, and that of an oxide of Al and Ti 1.5 eV too high. So a change in the barrier for electrons between insulators was no better than predicting none.", "caveats": ["By our own rule, a cell is partly crystallised if its cations' strongest Bragg peak is over half a perfect crystal's. Glassy ones have 0.15 to 0.4 of it, and some lie between.", "The hybrid's gaps of these glasses can miss those of real films by about 2 eV either way. Silica's is 9.9 eV against a measured 8.9 (Afanas'ev and Stesmans, 2000), and MgO's barriers on GaN are 2.3 eV for holes and 0.1 for electrons, against a measured 1.2 and 2.8 (Supardan and colleagues, 2019)."], "quench_ps": 13.8, "partly_crystallised": false, "strongest_bragg_peak_of_the_cations": 0.324, "barriers_ev": {"electrons": 0.944, "holes": 1.544}, "r2scan_gap_at_one_k_point_ev": 2.324, "largest_force_left_ev_angstrom": 0.112, "structure_from_learned_potential": {"lattice_angstrom": [[9.567, 5.524, 0.0], [-9.567, 5.524, 0.0], [0.0, 0.0, 45.739]], "sites_fractional": [["Ga", 0.0018, 0.5061, 0.6148], ["Ga", 0.1658, 0.8328, 0.6139], ["Ga", 0.0013, 0.0059, 0.6135], ["Ga", 0.1707, 0.3418, 0.6136], ["Ga", 0.3359, 0.6699, 0.6102], ["Ga", 0.337, 0.1678, 0.6124], ["Ga", 0.4973, 0.5013, 0.6113], ["Ga", 0.6681, 0.8388, 0.6113], ["Ga", 0.5022, 0.0017, 0.6148], ["Ga", 0.6689, 0.3375, 0.6147], ["Ga", 0.8326, 0.6743, 0.6127], ["Ga", 0.8369, 0.1699, 0.6173], ["N", 0.1659, 0.6679, 0.599], ["N", 0.3343, 0.9991, 0.5998], ["N", 0.1699, 0.1724, 0.6], ["N", 0.3327, 0.5021, 0.5975], ["N", 0.5015, 0.8387, 0.5982], ["N", 0.5033, 0.3346, 0.5989], ["N", 0.6653, 0.6694, 0.5986], ["N", 0.837, 0.0077, 0.5994], ["N", 0.6706, 0.1703, 0.6013], ["N", 0.8349, 0.5054, 0.6005], ["N", 0.0011, 0.839, 0.5994], ["N", 0.0005, 0.3379, 0.6009], ["Ga", 0.1657, 0.6665, 0.5565], ["Ga", 0.3337, 0.9994, 0.557], ["Ga", 0.167, 0.1675, 0.557], ["Ga", 0.3328, 0.4996, 0.5557], ["Ga", 0.5004, 0.8347, 0.5561], ["Ga", 0.5009, 0.3331, 0.5565], ["Ga", 0.6666, 0.667, 0.5562], ["Ga", 0.8344, 0.0021, 0.5568], ["Ga", 0.6677, 0.167, 0.5579], ["Ga", 0.8336, 0.5004, 0.5572], ["Ga", 0.0004, 0.8344, 0.5568], ["Ga", 0.9995, 0.3336, 0.5576], ["N", 0.0, 0.5, 0.5426], ["N", 0.1667, 0.8333, 0.5426], ["N", 0.0, 0.0, 0.5426], ["N", 0.1667, 0.3333, 0.5426], ["N", 0.3333, 0.6667, 0.5426], ["N", 0.3333, 0.1667, 0.5426], ["N", 0.5, 0.5, 0.5426], ["N", 0.6667, 0.8333, 0.5426], ["N", 0.5, 0.0, 0.5426], ["N", 0.6667, 0.3333, 0.5426], ["N", 0.8333, 0.6667, 0.5426], ["N", 0.8333, 0.1667, 0.5426], ["Ga", 0.0, 0.5, 0.4999], ["Ga", 0.1667, 0.8333, 0.4999], ["Ga", 0.0, 0.0, 0.4999], ["Ga", 0.1667, 0.3333, 0.4999], ["Ga", 0.3333, 0.6667, 0.4999], ["Ga", 0.3333, 0.1667, 0.4999], ["Ga", 0.5, 0.5, 0.4999], ["Ga", 0.6667, 0.8333, 0.4999], ["Ga", 0.5, 0.0, 0.4999], ["Ga", 0.6667, 0.3333, 0.4999], ["Ga", 0.8333, 0.6667, 0.4999], ["Ga", 0.8333, 0.1667, 0.4999], ["N", 0.1667, 0.6667, 0.4859], ["N", 0.3333, 1.0, 0.4859], ["N", 0.1667, 0.1667, 0.4859], ["N", 0.3333, 0.5, 0.4859], ["N", 0.5, 0.8333, 0.4859], ["N", 0.5, 0.3333, 0.4859], ["N", 0.6667, 0.6667, 0.4859], ["N", 0.8333, 1.0, 0.4859], ["N", 0.6667, 0.1667, 0.4859], ["N", 0.8333, 0.5, 0.4859], ["N", 0.0, 0.8333, 0.4859], ["N", 1.0, 0.3333, 0.4859], ["Ga", 0.1667, 0.6667, 0.4431], ["Ga", 0.3333, 1.0, 0.4431], ["Ga", 0.1667, 0.1667, 0.4431], ["Ga", 0.3333, 0.5, 0.4431], ["Ga", 0.5, 0.8333, 0.4431], ["Ga", 0.5, 0.3333, 0.4431], ["Ga", 0.6667, 0.6667, 0.4431], ["Ga", 0.8333, 1.0, 0.4431], ["Ga", 0.6667, 0.1667, 0.4431], ["Ga", 0.8333, 0.5, 0.4431], ["Ga", 0.0, 0.8333, 0.4431], ["Ga", 1.0, 0.3333, 0.4431], ["N", 0.0, 0.5, 0.4291], ["N", 0.1667, 0.8333, 0.4291], ["N", 0.0, 0.0, 0.4291], ["N", 0.1667, 0.3333, 0.4291], ["N", 0.3333, 0.6667, 0.4291], ["N", 0.3333, 0.1667, 0.4291], ["N", 0.5, 0.5, 0.4291], ["N", 0.6667, 0.8333, 0.4291], ["N", 0.5, 0.0, 0.4291], ["N", 0.6667, 0.3333, 0.4291], ["N", 0.8333, 0.6667, 0.4291], ["N", 0.8333, 0.1667, 0.4291], ["Ga", 0.0, 0.5, 0.3863], ["Ga", 0.1667, 0.8333, 0.3863], ["Ga", 0.0, 0.0, 0.3863], ["Ga", 0.1667, 0.3333, 0.3863], ["Ga", 0.3333, 0.6667, 0.3863], ["Ga", 0.3333, 0.1667, 0.3863], ["Ga", 0.5, 0.5, 0.3863], ["Ga", 0.6667, 0.8333, 0.3863], ["Ga", 0.5, 0.0, 0.3863], ["Ga", 0.6667, 0.3333, 0.3863], ["Ga", 0.8333, 0.6667, 0.3863], ["Ga", 0.8333, 0.1667, 0.3863], ["N", 0.1667, 0.6667, 0.3723], ["N", 0.3333, 1.0, 0.3723], ["N", 0.1667, 0.1667, 0.3723], ["N", 0.3333, 0.5, 0.3723], ["N", 0.5, 0.8333, 0.3723], ["N", 0.5, 0.3333, 0.3723], ["N", 0.6667, 0.6667, 0.3723], ["N", 0.8333, 1.0, 0.3723], ["N", 0.6667, 0.1667, 0.3723], ["N", 0.8333, 0.5, 0.3723], ["N", 0.0, 0.8333, 0.3723], ["N", 1.0, 0.3333, 0.3723], ["H", 0.3333, 1.0, 0.35], ["H", 0.1667, 0.1667, 0.35], ["H", 0.3333, 0.5, 0.35], ["H", 0.5, 0.8333, 0.35], ["H", 0.6667, 0.6667, 0.35], ["H", 0.6667, 0.1667, 0.35], ["H", 0.8333, 0.5, 0.35], ["H", 0.0, 0.8333, 0.35], ["H", 1.0, 0.3333, 0.35], ["Ga", 0.0002, 0.501, 0.0017], ["Ga", 0.1661, 0.8302, 0.9997], ["Ga", 0.0004, 0.9998, 0.9995], ["Ga", 0.1724, 0.3307, 0.0001], ["Ga", 0.3358, 0.6655, 0.9992], ["Ga", 0.3319, 0.1655, 0.9997], ["Ga", 0.5006, 0.5006, 0.0003], ["Ga", 0.6661, 0.8307, 0.0004], ["Ga", 0.5021, 0.9968, 0.9996], ["Ga", 0.6663, 0.3314, 0.9998], ["Ga", 0.8336, 0.6646, 0.0009], ["Ga", 0.8283, 0.1601, 0.0021], ["N", 0.1687, 0.6661, 0.0141], ["N", 0.3338, 0.9984, 0.0129], ["N", 0.1664, 0.163, 0.0145], ["N", 0.3334, 0.4995, 0.0141], ["N", 0.5003, 0.8312, 0.0143], ["N", 0.4989, 0.3312, 0.0137], ["N", 0.668, 0.6659, 0.0147], ["N", 0.8335, 0.9963, 0.0146], ["N", 0.6643, 0.165, 0.0147], ["N", 0.8323, 0.4976, 0.0145], ["N", 0.0011, 0.8331, 0.0137], ["N", 0.0008, 0.3311, 0.013], ["Ga", 0.1677, 0.6672, 0.0567], ["Ga", 0.3336, 1.0, 0.0562], ["Ga", 0.1667, 0.166, 0.0568], ["Ga", 0.3335, 0.5003, 0.0566], ["Ga", 0.5001, 0.8331, 0.0567], ["Ga", 0.4998, 0.333, 0.0564], ["Ga", 0.6668, 0.6667, 0.0569], ["Ga", 0.8335, 0.9989, 0.057], ["Ga", 0.6659, 0.1665, 0.057], ["Ga", 0.8328, 0.4995, 0.0571], ["Ga", 0.0004, 0.8336, 0.0565], ["Ga", 0.0006, 0.3331, 0.0565], ["N", 0.0, 0.5, 0.0708], ["N", 0.1667, 0.8333, 0.0708], ["N", 0.0, 0.0, 0.0708], ["N", 0.1667, 0.3333, 0.0708], ["N", 0.3333, 0.6667, 0.0708], ["N", 0.3333, 0.1667, 0.0708], ["N", 0.5, 0.5, 0.0708], ["N", 0.6667, 0.8333, 0.0708], ["N", 0.5, 0.0, 0.0708], ["N", 0.6667, 0.3333, 0.0708], ["N", 0.8333, 0.6667, 0.0708], ["N", 0.8333, 0.1667, 0.0708], ["Ga", 0.0, 0.5, 0.1136], ["Ga", 0.1667, 0.8333, 0.1136], ["Ga", 0.0, 0.0, 0.1136], ["Ga", 0.1667, 0.3333, 0.1136], ["Ga", 0.3333, 0.6667, 0.1136], ["Ga", 0.3333, 0.1667, 0.1136], ["Ga", 0.5, 0.5, 0.1136], ["Ga", 0.6667, 0.8333, 0.1136], ["Ga", 0.5, 0.0, 0.1136], ["Ga", 0.6667, 0.3333, 0.1136], ["Ga", 0.8333, 0.6667, 0.1136], ["Ga", 0.8333, 0.1667, 0.1136], ["N", 0.1667, 0.6667, 0.1276], ["N", 0.3333, 1.0, 0.1276], ["N", 0.1667, 0.1667, 0.1276], ["N", 0.3333, 0.5, 0.1276], ["N", 0.5, 0.8333, 0.1276], ["N", 0.5, 0.3333, 0.1276], ["N", 0.6667, 0.6667, 0.1276], ["N", 0.8333, 1.0, 0.1276], ["N", 0.6667, 0.1667, 0.1276], ["N", 0.8333, 0.5, 0.1276], ["N", 0.0, 0.8333, 0.1276], ["N", 1.0, 0.3333, 0.1276], ["Ga", 0.1667, 0.6667, 0.1703], ["Ga", 0.3333, 1.0, 0.1703], ["Ga", 0.1667, 0.1667, 0.1703], ["Ga", 0.3333, 0.5, 0.1703], ["Ga", 0.5, 0.8333, 0.1703], ["Ga", 0.5, 0.3333, 0.1703], ["Ga", 0.6667, 0.6667, 0.1703], ["Ga", 0.8333, 1.0, 0.1703], ["Ga", 0.6667, 0.1667, 0.1703], ["Ga", 0.8333, 0.5, 0.1703], ["Ga", 0.0, 0.8333, 0.1703], ["Ga", 1.0, 0.3333, 0.1703], ["N", 0.0, 0.5, 0.1843], ["N", 0.1667, 0.8333, 0.1843], ["N", 0.0, 0.0, 0.1843], ["N", 0.1667, 0.3333, 0.1843], ["N", 0.3333, 0.6667, 0.1843], ["N", 0.3333, 0.1667, 0.1843], ["N", 0.5, 0.5, 0.1843], ["N", 0.6667, 0.8333, 0.1843], ["N", 0.5, 0.0, 0.1843], ["N", 0.6667, 0.3333, 0.1843], ["N", 0.8333, 0.6667, 0.1843], ["N", 0.8333, 0.1667, 0.1843], ["Ga", 0.0, 0.5, 0.2271], ["Ga", 0.1667, 0.8333, 0.2271], ["Ga", 0.0, 0.0, 0.2271], ["Ga", 0.1667, 0.3333, 0.2271], ["Ga", 0.3333, 0.6667, 0.2271], ["Ga", 0.3333, 0.1667, 0.2271], ["Ga", 0.5, 0.5, 0.2271], ["Ga", 0.6667, 0.8333, 0.2271], ["Ga", 0.5, 0.0, 0.2271], ["Ga", 0.6667, 0.3333, 0.2271], ["Ga", 0.8333, 0.6667, 0.2271], ["Ga", 0.8333, 0.1667, 0.2271], ["N", 0.1667, 0.6667, 0.2411], ["N", 0.3333, 1.0, 0.2411], ["N", 0.1667, 0.1667, 0.2411], ["N", 0.3333, 0.5, 0.2411], ["N", 0.5, 0.8333, 0.2411], ["N", 0.5, 0.3333, 0.2411], ["N", 0.6667, 0.6667, 0.2411], ["N", 0.8333, 1.0, 0.2411], ["N", 0.6667, 0.1667, 0.2411], ["N", 0.8333, 0.5, 0.2411], ["N", 0.0, 0.8333, 0.2411], ["N", 1.0, 0.3333, 0.2411], ["H", 0.3333, 1.0, 0.2634], ["H", 0.1667, 0.1667, 0.2634], ["H", 0.3333, 0.5, 0.2634], ["H", 0.5, 0.8333, 0.2634], ["H", 0.6667, 0.6667, 0.2634], ["H", 0.6667, 0.1667, 0.2634], ["H", 0.8333, 0.5, 0.2634], ["H", 0.0, 0.8333, 0.2634], ["H", 1.0, 0.3333, 0.2634], ["O", 0.5209, 0.1706, 0.9111], ["Y", 0.4946, 0.8154, 0.6772], ["Y", 0.4981, 0.3471, 0.933], ["Y", 0.7866, 0.9608, 0.8738], ["Y", 0.8455, 0.3437, 0.6855], ["O", 0.343, 0.6694, 0.6501], ["O", 0.3381, 0.3284, 0.8992], ["O", 0.6737, 0.5253, 0.912], ["Y", 0.1206, 0.7431, 0.799], ["O", 0.3449, 0.9109, 0.7899], ["O", 0.1825, 0.3574, 0.6547], ["Y", 0.7406, 0.0919, 0.7475], ["O", 0.2219, 0.7086, 0.8369], ["O", 0.0227, 0.3802, 0.8305], ["Y", 0.9602, 0.2979, 0.8735], ["Mg", 0.3306, 0.3187, 0.6705], ["Mg", 0.6946, 0.6489, 0.8811], ["O", 0.5075, 0.9993, 0.6556], ["O", 0.3328, 0.005, 0.7069], ["Y", 0.511, 0.8141, 0.9277], ["O", 0.4847, 0.344, 0.7034], ["O", 0.9661, 0.1447, 0.9081], ["O", 0.5106, 0.994, 0.9592], ["O", 0.6689, 0.827, 0.9599], ["O", 0.0441, 0.8223, 0.8327], ["Mg", 0.9405, 0.9183, 0.8278], ["O", 0.0318, 0.3858, 0.7132], ["O", 0.3415, 0.6762, 0.9589], ["O", 0.1686, 0.9833, 0.9051], ["O", 0.8277, 0.5208, 0.7071], ["O", 0.2107, 0.4593, 0.7852], ["Y", 0.7209, 0.6342, 0.8071], ["O", 0.6116, 0.694, 0.7001], ["Y", 0.411, 0.328, 0.8528], ["O", 0.5768, 0.8977, 0.8489], ["O", 0.0013, 0.019, 0.6546], ["O", 0.3142, 0.7085, 0.7109], ["O", 0.1787, 0.1897, 0.6998], ["Y", 0.3444, 0.0004, 0.9346], ["Y", 0.9748, 0.9226, 0.7503], ["Y", 0.8319, 0.4906, 0.9292], ["O", 0.9686, 0.0971, 0.8435], ["Y", 0.8203, 0.8644, 0.6816], ["Mg", 0.6711, 0.1612, 0.9367], ["Mg", 0.6733, 0.6652, 0.9418], ["O", 0.4414, 0.1936, 0.7541], ["O", 0.0017, 0.5045, 0.9606], ["O", 0.6012, 0.5194, 0.8472], ["Y", 0.5221, 0.8852, 0.8019], ["O", 0.806, 0.8285, 0.9104], ["O", 0.3255, 0.1652, 0.9585], ["Y", 0.326, 0.873, 0.7398], ["Y", 0.5661, 0.0836, 0.8712], ["O", 0.4248, 0.1305, 0.8471], ["O", 0.6395, 0.1102, 0.7919], ["Mg", 0.9709, 0.6741, 0.6739], ["O", 0.8223, 0.6859, 0.6534], ["O", 0.669, 0.3279, 0.9594], ["O", 0.4767, 0.4802, 0.6505], ["O", 0.1185, 0.1259, 0.7662], ["Y", 0.6341, 0.3978, 0.7457], ["Y", 0.5076, 0.162, 0.6828], ["Mg", 0.3275, 0.5007, 0.8915], ["Y", 0.1621, 0.167, 0.9251], ["O", 0.1397, 0.8157, 0.6535], ["O", 0.996, 0.002, 0.9585], ["O", 0.672, 0.8565, 0.6508], ["O", 0.7631, 0.6369, 0.7562], ["O", 0.675, 0.3455, 0.656], ["O", 0.9198, 0.2417, 0.7746], ["Y", 0.1745, 0.6502, 0.9311], ["Y", 0.9964, 0.3177, 0.9426], ["O", 0.6607, 0.3854, 0.7945], ["O", 0.142, 0.4638, 0.9047], ["O", 0.1724, 0.3125, 0.9601], ["O", 0.5456, 0.8791, 0.7527], ["O", 0.5133, 0.5105, 0.9609], ["Y", 0.0854, 0.233, 0.8029], ["Y", 0.988, 0.8302, 0.9317], ["O", 0.9737, 0.5348, 0.7751], ["O", 0.5181, 0.6691, 0.8946], ["O", 0.162, 0.8235, 0.9588], ["O", 0.3406, 0.1615, 0.653], ["Mg", 0.0566, 0.4265, 0.7565], ["O", 0.0051, 0.5214, 0.6569], ["Y", 0.4538, 0.1552, 0.7983], ["O", 0.6795, 0.2087, 0.718], ["Mg", 0.9353, 0.6387, 0.7407], ["O", 0.8547, 0.8596, 0.7903], ["O", 0.0147, 0.675, 0.9037], ["O", 0.8403, 0.317, 0.9119], ["Mg", 0.8241, 0.9935, 0.9391], ["O", 0.9784, 0.8232, 0.7044], ["Mg", 0.5238, 0.6838, 0.8481], ["Y", 0.643, 0.5236, 0.6783], ["Y", 0.6079, 0.7105, 0.7464], ["O", 0.3267, 0.2853, 0.8087], ["O", 0.3333, 0.8338, 0.9043], ["Mg", 0.0336, 0.1954, 0.6745], ["O", 0.8359, 0.6619, 0.9605], ["O", 0.8149, 0.1442, 0.9619], ["O", 0.1062, 0.8112, 0.7544], ["O", 0.4737, 0.4773, 0.7552], ["Mg", 0.3925, 0.4791, 0.7933], ["Y", 0.1685, 0.8205, 0.8699], ["Y", 0.3032, 0.2625, 0.7396], ["O", 0.8651, 0.19, 0.658], ["Mg", 0.2066, 0.5334, 0.8266], ["O", 0.7601, 0.2261, 0.8519], ["Y", 0.1862, 0.535, 0.6807], ["Y", 0.8203, 0.3207, 0.8067], ["O", 0.6718, 0.0101, 0.9084], ["Y", 0.1656, 0.9889, 0.6794], ["O", 0.5406, 0.6791, 0.8015], ["O", 0.8147, 0.9561, 0.7263], ["O", 0.7644, 0.7849, 0.8486], ["O", 0.3371, 0.4991, 0.8481]]}, "structure_after_r2scan": {"lattice_angstrom": [[9.567, 5.524, 0.0], [-9.567, 5.524, 0.0], [0.0, 0.0, 45.739]], "sites_fractional": [["Ga", 0.9975, 0.5037, 0.6155], ["Ga", 0.1608, 0.8298, 0.6139], ["Ga", 0.9959, 0.0019, 0.6132], ["Ga", 0.1675, 0.3402, 0.6132], ["Ga", 0.331, 0.6673, 0.6102], ["Ga", 0.3324, 0.1651, 0.6125], ["Ga", 0.4937, 0.4984, 0.6112], ["Ga", 0.664, 0.837, 0.6114], ["Ga", 0.4981, 0.0, 0.6142], ["Ga", 0.6646, 0.3343, 0.6151], ["Ga", 0.8281, 0.6717, 0.6132], ["Ga", 0.8326, 0.168, 0.6168], ["N", 0.1611, 0.6653, 0.5991], ["N", 0.3295, 0.9965, 0.5997], ["N", 0.1655, 0.1699, 0.6001], ["N", 0.3299, 0.5007, 0.5975], ["N", 0.4972, 0.836, 0.5982], ["N", 0.4996, 0.3316, 0.5989], ["N", 0.6617, 0.6676, 0.5987], ["N", 0.8326, 0.0055, 0.5992], ["N", 0.6672, 0.1686, 0.6011], ["N", 0.8311, 0.5031, 0.601], ["N", 0.9963, 0.8359, 0.5993], ["N", 0.9973, 0.3367, 0.6009], ["Ga", 0.165, 0.6662, 0.5567], ["Ga", 0.333, 0.999, 0.557], ["Ga", 0.1665, 0.1672, 0.557], ["Ga", 0.3327, 0.4996, 0.5557], ["Ga", 0.4999, 0.8343, 0.5561], ["Ga", 0.5006, 0.3327, 0.5566], ["Ga", 0.6663, 0.6669, 0.5564], ["Ga", 0.8338, 0.0018, 0.5568], ["Ga", 0.6673, 0.167, 0.5578], ["Ga", 0.8332, 0.5002, 0.5576], ["Ga", 0.9997, 0.8338, 0.5568], ["Ga", 0.9992, 0.3338, 0.5577], ["N", 0.0, 0.5, 0.5426], ["N", 0.1667, 0.8333, 0.5426], ["N", 0.0, 0.0, 0.5426], ["N", 0.1667, 0.3333, 0.5426], ["N", 0.3333, 0.6667, 0.5426], ["N", 0.3333, 0.1667, 0.5426], ["N", 0.5, 0.5, 0.5426], ["N", 0.6667, 0.8333, 0.5426], ["N", 0.5, 0.0, 0.5426], ["N", 0.6667, 0.3333, 0.5426], ["N", 0.8333, 0.6667, 0.5426], ["N", 0.8333, 0.1667, 0.5426], ["Ga", 0.0, 0.5, 0.4999], ["Ga", 0.1667, 0.8333, 0.4999], ["Ga", 0.0, 0.0, 0.4999], ["Ga", 0.1667, 0.3333, 0.4999], ["Ga", 0.3333, 0.6667, 0.4999], ["Ga", 0.3333, 0.1667, 0.4999], ["Ga", 0.5, 0.5, 0.4999], ["Ga", 0.6667, 0.8333, 0.4999], ["Ga", 0.5, 0.0, 0.4999], ["Ga", 0.6667, 0.3333, 0.4999], ["Ga", 0.8333, 0.6667, 0.4999], ["Ga", 0.8333, 0.1667, 0.4999], ["N", 0.1667, 0.6667, 0.4859], ["N", 0.3333, 1.0, 0.4859], ["N", 0.1667, 0.1667, 0.4859], ["N", 0.3333, 0.5, 0.4859], ["N", 0.5, 0.8333, 0.4859], ["N", 0.5, 0.3333, 0.4859], ["N", 0.6667, 0.6667, 0.4859], ["N", 0.8333, 1.0, 0.4859], ["N", 0.6667, 0.1667, 0.4859], ["N", 0.8333, 0.5, 0.4859], ["N", 0.0, 0.8333, 0.4859], ["N", 1.0, 0.3333, 0.4859], ["Ga", 0.1667, 0.6667, 0.4431], ["Ga", 0.3333, 1.0, 0.4431], ["Ga", 0.1667, 0.1667, 0.4431], ["Ga", 0.3333, 0.5, 0.4431], ["Ga", 0.5, 0.8333, 0.4431], ["Ga", 0.5, 0.3333, 0.4431], ["Ga", 0.6667, 0.6667, 0.4431], ["Ga", 0.8333, 1.0, 0.4431], ["Ga", 0.6667, 0.1667, 0.4431], ["Ga", 0.8333, 0.5, 0.4431], ["Ga", 0.0, 0.8333, 0.4431], ["Ga", 1.0, 0.3333, 0.4431], ["N", 0.0, 0.5, 0.4291], ["N", 0.1667, 0.8333, 0.4291], ["N", 0.0, 0.0, 0.4291], ["N", 0.1667, 0.3333, 0.4291], ["N", 0.3333, 0.6667, 0.4291], ["N", 0.3333, 0.1667, 0.4291], ["N", 0.5, 0.5, 0.4291], ["N", 0.6667, 0.8333, 0.4291], ["N", 0.5, 0.0, 0.4291], ["N", 0.6667, 0.3333, 0.4291], ["N", 0.8333, 0.6667, 0.4291], ["N", 0.8333, 0.1667, 0.4291], ["Ga", 0.0, 0.5, 0.3863], ["Ga", 0.1667, 0.8333, 0.3863], ["Ga", 0.0, 0.0, 0.3863], ["Ga", 0.1667, 0.3333, 0.3863], ["Ga", 0.3333, 0.6667, 0.3863], ["Ga", 0.3333, 0.1667, 0.3863], ["Ga", 0.5, 0.5, 0.3863], ["Ga", 0.6667, 0.8333, 0.3863], ["Ga", 0.5, 0.0, 0.3863], ["Ga", 0.6667, 0.3333, 0.3863], ["Ga", 0.8333, 0.6667, 0.3863], ["Ga", 0.8333, 0.1667, 0.3863], ["N", 0.1667, 0.6667, 0.3723], ["N", 0.3333, 1.0, 0.3723], ["N", 0.1667, 0.1667, 0.3723], ["N", 0.3333, 0.5, 0.3723], ["N", 0.5, 0.8333, 0.3723], ["N", 0.5, 0.3333, 0.3723], ["N", 0.6667, 0.6667, 0.3723], ["N", 0.8333, 1.0, 0.3723], ["N", 0.6667, 0.1667, 0.3723], ["N", 0.8333, 0.5, 0.3723], ["N", 0.0, 0.8333, 0.3723], ["N", 1.0, 0.3333, 0.3723], ["H", 0.3333, 1.0, 0.35], ["H", 0.1667, 0.1667, 0.35], ["H", 0.3333, 0.5, 0.35], ["H", 0.5, 0.8333, 0.35], ["H", 0.6667, 0.6667, 0.35], ["H", 0.6667, 0.1667, 0.35], ["H", 0.8333, 0.5, 0.35], ["H", 0.0, 0.8333, 0.35], ["H", 1.0, 0.3333, 0.35], ["Ga", 0.0027, 0.5027, 0.0016], ["Ga", 0.1667, 0.8308, 0.9995], ["Ga", 0.0018, 0.0001, 0.999], ["Ga", 0.1743, 0.332, 0.0004], ["Ga", 0.3369, 0.6667, 0.999], ["Ga", 0.334, 0.1674, 0.0002], ["Ga", 0.5025, 0.5025, 0.0001], ["Ga", 0.6687, 0.8319, 0.0003], ["Ga", 0.5052, 0.9976, 1.0], ["Ga", 0.668, 0.3327, 1.0], ["Ga", 0.8362, 0.6667, 0.0006], ["Ga", 0.8303, 0.1609, 0.0019], ["N", 0.1705, 0.6676, 0.0141], ["N", 0.3359, 0.9992, 0.0127], ["N", 0.1675, 0.1636, 0.0144], ["N", 0.3354, 0.501, 0.0141], ["N", 0.5025, 0.8316, 0.0142], ["N", 0.5011, 0.3332, 0.0138], ["N", 0.6703, 0.6672, 0.0145], ["N", 0.8357, 0.9975, 0.0144], ["N", 0.6669, 0.1664, 0.0147], ["N", 0.8345, 0.4993, 0.0143], ["N", 0.003, 0.8345, 0.0137], ["N", 0.0025, 0.3323, 0.013], ["Ga", 0.1679, 0.6674, 0.0567], ["Ga", 0.3337, 0.9999, 0.0561], ["Ga", 0.1665, 0.1658, 0.0568], ["Ga", 0.3338, 0.5006, 0.0566], ["Ga", 0.5003, 0.8329, 0.0567], ["Ga", 0.5001, 0.3335, 0.0565], ["Ga", 0.6672, 0.6669, 0.0568], ["Ga", 0.8338, 0.999, 0.0569], ["Ga", 0.6662, 0.1667, 0.057], ["Ga", 0.8331, 0.4999, 0.0569], ["Ga", 0.0005, 0.8339, 0.0564], ["Ga", 0.0007, 0.3332, 0.0564], ["N", 0.0, 0.5, 0.0708], ["N", 0.1667, 0.8333, 0.0708], ["N", 0.0, 0.0, 0.0708], ["N", 0.1667, 0.3333, 0.0708], ["N", 0.3333, 0.6667, 0.0708], ["N", 0.3333, 0.1667, 0.0708], ["N", 0.5, 0.5, 0.0708], ["N", 0.6667, 0.8333, 0.0708], ["N", 0.5, 0.0, 0.0708], ["N", 0.6667, 0.3333, 0.0708], ["N", 0.8333, 0.6667, 0.0708], ["N", 0.8333, 0.1667, 0.0708], ["Ga", 0.0, 0.5, 0.1136], ["Ga", 0.1667, 0.8333, 0.1136], ["Ga", 0.0, 0.0, 0.1136], ["Ga", 0.1667, 0.3333, 0.1136], ["Ga", 0.3333, 0.6667, 0.1136], ["Ga", 0.3333, 0.1667, 0.1136], ["Ga", 0.5, 0.5, 0.1136], ["Ga", 0.6667, 0.8333, 0.1136], ["Ga", 0.5, 0.0, 0.1136], ["Ga", 0.6667, 0.3333, 0.1136], ["Ga", 0.8333, 0.6667, 0.1136], ["Ga", 0.8333, 0.1667, 0.1136], ["N", 0.1667, 0.6667, 0.1276], ["N", 0.3333, 1.0, 0.1276], ["N", 0.1667, 0.1667, 0.1276], ["N", 0.3333, 0.5, 0.1276], ["N", 0.5, 0.8333, 0.1276], ["N", 0.5, 0.3333, 0.1276], ["N", 0.6667, 0.6667, 0.1276], ["N", 0.8333, 1.0, 0.1276], ["N", 0.6667, 0.1667, 0.1276], ["N", 0.8333, 0.5, 0.1276], ["N", 0.0, 0.8333, 0.1276], ["N", 1.0, 0.3333, 0.1276], ["Ga", 0.1667, 0.6667, 0.1703], ["Ga", 0.3333, 1.0, 0.1703], ["Ga", 0.1667, 0.1667, 0.1703], ["Ga", 0.3333, 0.5, 0.1703], ["Ga", 0.5, 0.8333, 0.1703], ["Ga", 0.5, 0.3333, 0.1703], ["Ga", 0.6667, 0.6667, 0.1703], ["Ga", 0.8333, 1.0, 0.1703], ["Ga", 0.6667, 0.1667, 0.1703], ["Ga", 0.8333, 0.5, 0.1703], ["Ga", 0.0, 0.8333, 0.1703], ["Ga", 1.0, 0.3333, 0.1703], ["N", 0.0, 0.5, 0.1843], ["N", 0.1667, 0.8333, 0.1843], ["N", 0.0, 0.0, 0.1843], ["N", 0.1667, 0.3333, 0.1843], ["N", 0.3333, 0.6667, 0.1843], ["N", 0.3333, 0.1667, 0.1843], ["N", 0.5, 0.5, 0.1843], ["N", 0.6667, 0.8333, 0.1843], ["N", 0.5, 0.0, 0.1843], ["N", 0.6667, 0.3333, 0.1843], ["N", 0.8333, 0.6667, 0.1843], ["N", 0.8333, 0.1667, 0.1843], ["Ga", 0.0, 0.5, 0.2271], ["Ga", 0.1667, 0.8333, 0.2271], ["Ga", 0.0, 0.0, 0.2271], ["Ga", 0.1667, 0.3333, 0.2271], ["Ga", 0.3333, 0.6667, 0.2271], ["Ga", 0.3333, 0.1667, 0.2271], ["Ga", 0.5, 0.5, 0.2271], ["Ga", 0.6667, 0.8333, 0.2271], ["Ga", 0.5, 0.0, 0.2271], ["Ga", 0.6667, 0.3333, 0.2271], ["Ga", 0.8333, 0.6667, 0.2271], ["Ga", 0.8333, 0.1667, 0.2271], ["N", 0.1667, 0.6667, 0.2411], ["N", 0.3333, 1.0, 0.2411], ["N", 0.1667, 0.1667, 0.2411], ["N", 0.3333, 0.5, 0.2411], ["N", 0.5, 0.8333, 0.2411], ["N", 0.5, 0.3333, 0.2411], ["N", 0.6667, 0.6667, 0.2411], ["N", 0.8333, 1.0, 0.2411], ["N", 0.6667, 0.1667, 0.2411], ["N", 0.8333, 0.5, 0.2411], ["N", 0.0, 0.8333, 0.2411], ["N", 1.0, 0.3333, 0.2411], ["H", 0.3333, 1.0, 0.2634], ["H", 0.1667, 0.1667, 0.2634], ["H", 0.3333, 0.5, 0.2634], ["H", 0.5, 0.8333, 0.2634], ["H", 0.6667, 0.6667, 0.2634], ["H", 0.6667, 0.1667, 0.2634], ["H", 0.8333, 0.5, 0.2634], ["H", 0.0, 0.8333, 0.2634], ["H", 1.0, 0.3333, 0.2634], ["O", 0.5207, 0.1707, 0.9113], ["Y", 0.4816, 0.812, 0.6764], ["Y", 0.5018, 0.3489, 0.9331], ["Y", 0.7745, 0.9516, 0.8717], ["Y", 0.8337, 0.3338, 0.6871], ["O", 0.3288, 0.6639, 0.65], ["O", 0.3382, 0.328, 0.8995], ["O", 0.6762, 0.5253, 0.9121], ["Y", 0.0909, 0.7404, 0.7996], ["O", 0.3096, 0.9127, 0.7877], ["O", 0.1755, 0.3528, 0.6544], ["Y", 0.7066, 0.068, 0.7509], ["O", 0.2495, 0.719, 0.8289], ["O", 0.0097, 0.3706, 0.831], ["Y", 0.9568, 0.2973, 0.8751], ["Mg", 0.3219, 0.3118, 0.6711], ["Mg", 0.6862, 0.6395, 0.8805], ["O", 0.498, 0.9962, 0.6546], ["O", 0.3194, 0.9861, 0.7056], ["Y", 0.5137, 0.8112, 0.9284], ["O", 0.4682, 0.3332, 0.7033], ["O", 0.9719, 0.1481, 0.9077], ["O", 0.5173, 0.9951, 0.9596], ["O", 0.6749, 0.829, 0.9598], ["O", 0.0533, 0.8141, 0.8414], ["Mg", 0.9392, 0.89, 0.8317], ["O", 0.0205, 0.39, 0.7151], ["O", 0.342, 0.6783, 0.9589], ["O", 0.1807, 0.9907, 0.9054], ["O", 0.8078, 0.5067, 0.7081], ["O", 0.1909, 0.4356, 0.7848], ["Y", 0.7013, 0.6095, 0.8064], ["O", 0.5947, 0.683, 0.6989], ["Y", 0.3969, 0.3129, 0.8539], ["O", 0.5641, 0.888, 0.8489], ["O", 0.9874, 0.0078, 0.6542], ["O", 0.3154, 0.6968, 0.7111], ["O", 0.1631, 0.1824, 0.6993], ["Y", 0.3487, 0.0021, 0.9369], ["Y", 0.9498, 0.8893, 0.7508], ["Y", 0.8372, 0.4952, 0.9297], ["O", 0.9571, 0.0721, 0.8415], ["Y", 0.8032, 0.8561, 0.683], ["Mg", 0.6745, 0.1634, 0.9372], ["Mg", 0.6798, 0.6672, 0.9418], ["O", 0.4141, 0.1817, 0.7541], ["O", 0.0074, 0.5077, 0.9606], ["O", 0.5888, 0.4977, 0.8478], ["Y", 0.4674, 0.8595, 0.8051], ["O", 0.8055, 0.828, 0.9087], ["O", 0.3301, 0.169, 0.959], ["Y", 0.3033, 0.8542, 0.7397], ["Y", 0.5637, 0.0749, 0.8733], ["O", 0.3916, 0.085, 0.8489], ["O", 0.6083, 0.0924, 0.7941], ["Mg", 0.9594, 0.6679, 0.6749], ["O", 0.8105, 0.6791, 0.6539], ["O", 0.6708, 0.3289, 0.9595], ["O", 0.4684, 0.4702, 0.6501], ["O", 0.0862, 0.0993, 0.7664], ["Y", 0.6015, 0.385, 0.7458], ["Y", 0.4946, 0.1524, 0.6833], ["Mg", 0.3245, 0.4973, 0.8909], ["Y", 0.1649, 0.1677, 0.9264], ["O", 0.1257, 0.809, 0.6533], ["O", 0.9986, 0.0015, 0.958], ["O", 0.6627, 0.8542, 0.6509], ["O", 0.7321, 0.6259, 0.7551], ["O", 0.665, 0.337, 0.6564], ["O", 0.893, 0.222, 0.776], ["Y", 0.1766, 0.6547, 0.9297], ["Y", 0.0008, 0.3212, 0.9428], ["O", 0.6378, 0.3709, 0.7944], ["O", 0.1419, 0.4649, 0.9043], ["O", 0.176, 0.3156, 0.9604], ["O", 0.5105, 0.8587, 0.7565], ["O", 0.5175, 0.5138, 0.9607], ["Y", 0.0648, 0.2138, 0.8037], ["Y", 0.9918, 0.8312, 0.9293], ["O", 0.947, 0.5146, 0.7786], ["O", 0.5136, 0.6653, 0.8934], ["O", 0.1632, 0.8257, 0.9587], ["O", 0.3283, 0.1532, 0.653], ["Mg", 0.0328, 0.4096, 0.7586], ["O", 0.995, 0.5142, 0.6578], ["Y", 0.4284, 0.1409, 0.7983], ["O", 0.6629, 0.1858, 0.7178], ["Mg", 0.9056, 0.6046, 0.744], ["O", 0.9085, 0.7976, 0.7947], ["O", 0.0161, 0.6734, 0.9053], ["O", 0.8403, 0.3175, 0.9122], ["Mg", 0.8281, 0.9955, 0.9379], ["O", 0.9649, 0.823, 0.7039], ["Mg", 0.5149, 0.6758, 0.8473], ["Y", 0.632, 0.5149, 0.6788], ["Y", 0.5662, 0.6913, 0.7451], ["O", 0.3074, 0.2652, 0.81], ["O", 0.346, 0.8421, 0.9049], ["Mg", 0.0246, 0.1862, 0.672], ["O", 0.8422, 0.6676, 0.9602], ["O", 0.8196, 0.1458, 0.9616], ["O", 0.0825, 0.7756, 0.7513], ["O", 0.4432, 0.4581, 0.7551], ["Mg", 0.3739, 0.4624, 0.795], ["Y", 0.2193, 0.8694, 0.8681], ["Y", 0.2709, 0.2467, 0.7408], ["O", 0.8585, 0.1879, 0.6576], ["Mg", 0.1935, 0.5238, 0.8252], ["O", 0.7538, 0.2085, 0.8529], ["Y", 0.1768, 0.5258, 0.6816], ["Y", 0.7985, 0.3033, 0.8081], ["O", 0.6728, 0.0088, 0.9081], ["Y", 0.1528, 0.9814, 0.6794], ["O", 0.5272, 0.6651, 0.8011], ["O", 0.7782, 0.9227, 0.7319], ["O", 0.7466, 0.7695, 0.8466], ["O", 0.3264, 0.4862, 0.8469]]}, "definitions": "The barrier for holes is the channel's valence edge less the insulator's, and that for electrons is the insulator's conduction edge less the channel's. By our own rule, the glass's valence edge passes over one filled level for every 20 anions, which in oxides usually puts it 0.2 to 0.7 eV under the highest, and with nitrogen can put it further. Its conduction edge passes over up to as many empty levels that are spread over fewer than ten atoms.", "run_times": ["r²SCAN and HSE06 on the channel's crystal (4 atoms): 11 s on 16 vCPUs (Intel Xeon).", "melt, quench and vibrations of the glass with PET-MAD, 6 runs (101 atoms): 1,499 to 1,722 s each on 4 vCPUs (AMD EPYC).", "r²SCAN relaxation of the glass in the DFT code, 6 runs (101 atoms): 136 to 743 s each on 16 vCPUs (AMD EPYC, Intel Xeon).", "levels of the glass in the DFT code, once with HSE06 and twice with dielectric-dependent PBE0, 6 runs (101 atoms): 193 to 607 s each on 16 vCPUs (AMD EPYC, Intel Xeon).", "melt and quench of the insulator on the channel with PET-MAD, 10 runs (285 atoms): 674 to 2,874 s each on 16 vCPUs (AMD EPYC, Intel Xeon).", "r²SCAN relaxation of the stack in the DFT code, 10 runs (375 atoms): 309 to 876 s each on 16 vCPUs (AMD EPYC, Intel Xeon)."]}